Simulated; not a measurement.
{"formula": "La4O4SeS2", "space_group": "Amm2", "property": "second-order optical susceptibility", "method": {"name": "r²SCAN perturbation theory to third order, for the electrons at low frequency with the ions held", "program": "The DFT code, with our own scripts for the figures over directions", "known_error": "In our tests on 17 crystals with gaps over 1.5 eV in r²SCAN, a main entry was typically 15% from the one measured with infrared light and at worst 3 times it, in NaNO₂, and small entries were far rougher."}, "notes": ["The response has local fields but no excitons, and keeps r²SCAN's own gap, which is about 2.9 eV on its k-mesh, though a mesh can miss the band edges.", "d is half of χ⁽²⁾, in Voigt's notation with x, y and z along a, b and c. Symmetry, and Kleinman's at low frequency, gives the entries that aren't listed, and all change sign in the inverted crystal.", "A powder's d is Kurtz and Perry's root mean square over orientations, which ignores phase matching. The largest d is a size, without its sign.", "Miller's ratio is the powder's d over the cube of the mean linear susceptibility.", "A direction in square brackets is a lattice vector's.", "The remaining notes are on the crystal's structure and ground state.", "The gap in r²SCAN is typically 20 to 30% too narrow, by our tests."], "structure": {"cell": {"a": 8.531, "b": 4.068, "c": 13.026}, "sites": [["La", "2a", 0, 0, 0], ["La", "2b", 0.5, 0, 0.011], ["La", "4c", 0.2392, 0, 0.6866], ["O", "2a", 0, 0, 0.5892], ["O", "2b", 0.5, 0, 0.6118], ["O", "4c", 0.246, 0, 0.0866], ["Se", "2a", 0, 0, 0.3113], ["S", "4c", 0.3735, 0, 0.3504]], "relaxed_in": "r²SCAN", "starting_structure": "a calculated one, made by putting other elements into a structure from the Materials Project or the Crystallography Open Database and relaxing it with the learned potential PET-OMat"}, "values": {"powder_d_pm_per_V": 6.93, "largest_d_with_pump_and_harmonic_polarised_alike_pm_per_V": 12.3, "light_polarised_for_that_d": "along [201]", "d_pm_per_V": {"d31": -10.1, "d33": -3.01, "d32": 0.34}, "refractive_indices_for_light_polarised": {"along a": 2.647, "along b": 2.263, "along c": 2.179}, "miller_ratio_pm_per_V": 0.07}, "ground_state": {"method": "r²SCAN", "program": "dft", "energy_above_hull_meV_per_atom": 2, "magnetic_order": "none"}, "run_times": {"this_property": ["r²SCAN DFPT Raman tensors and χ⁽²⁾ with their ground state (11 atoms, 108 k-points, 256-point k-mesh for the density and further k-points of its own for the field's response): 7.9 min on 16 vCPUs (AMD EPYC)."]}}